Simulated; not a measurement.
{"formula": "ScCo", "space_group": "Pm-3m", "property": "magnetocrystalline anisotropy and orbital moments", "method": {"name": "r²SCAN with spin–orbit coupling, in the projected form, by second variation, summed by tetrahedra", "program": "dft", "known_error": "On 20 ferromagnetic metals in our tests, given their measured structures and orders, it had the measured easy direction for 16 and the anisotropy constant within a factor of two for 10, but another order can reverse its sign. r²SCAN has no unique form for spins that can tilt. On 60 random magnets with small cells, in the DFT code but with smearing, older PAW data and coarser k-meshes, the spin–orbit part in its multicollinear form, which we trust less, differed from the projected form's by a median of 21%, and had the other sign for 6. In the projected form, second variation came within 10% of self-consistent runs for 56 of the 58 of those that had both."}, "notes": ["The anisotropy is for 0 K, and includes the dipolar energy. We haven't tested the orbital moments against measurements.", "The remaining notes are on the crystal's structure and ground state.", "r²SCAN can give a metal moments that are too large, or that the real one lacks, and can choose the wrong order."], "caution": "The crystal's structure or ground state is in some doubt; see the notes after the results.", "values": {"anisotropy_constant_MJ_per_m3": -0.55, "anisotropy_energy_meV_per_magnetic_atom": -0.11, "easy_plane_at_right_angles_to": "c", "direction_is_clear_of_the_k_point_error": true, "orbital_moments_μB": {"spins along c": {"Co": 0.041}, "spins along a": {"Co": 0.045}}}, "structure": {"cell": {"a": 3.138}, "sites": [["Sc", "1a", 0, 0, 0], ["Co", "1b", 0.5, 0.5, 0.5]], "relaxed_in": "r²SCAN", "starting_structure": "a measured one from the Crystallography Open Database"}, "ground_state": {"method": "r²SCAN", "program": "dft", "energy_above_hull_meV_per_atom": 0, "magnetic_order": "antiferromagnetic"}, "notes_on_the_results": {"notes": ["In the calculated order, spins are opposed in 1/3 of the Co–Co pairs at 3.14 Å and in 2/3 at 4.44 Å. The real crystal's pattern can be another.", "Spin–orbit coupling is added to the collinear state by second variation. In r²SCAN the spin moments within atomic spheres are Co ±1.20 μB.", "The spins lie in the plane at right angles to c. Along c they cost 0.106 meV per magnetic atom more, so K = −0.55 MJ/m³, to within about 0.01 from the k-points and how they are summed. The order has less symmetry than the crystal, and this is for the domain whose spins are reversed by the shortest step along c and kept by that along a.", "In meV per magnetic atom, the energy along a less that along c is made of −0.099 from spin–orbit coupling in second variation with smearing, +0.000 from removing the smearing and −0.007 from the dipolar fields between the atoms (without a sample's shape). Half the change in each element's spin–orbit energy is Sc +0.018, Co −0.116. That splits what two elements cause together equally between them, and would add up to the first part if second order were exact.", "Orbital moments are means over a site's atoms, projected on orthogonalised (Löwdin) atomic orbitals, in second variation, and positive where parallel to the atom's spin.", "The dipolar part is summed over the spin density of the run without spin–orbit coupling. It leaves out each atom's field on itself, taking an atom to be all the points that lie nearest to it. With touching spheres as the atoms, it would be −0.005 meV per magnetic atom, in place of −0.007.", "In its projected form, r²SCAN sees the spin density only along the direction that is being tested, so a tilt of the spins away from that direction has no exchange field.", "The finest k-mesh has 4,608 points. The directions' energies are summed on it by tetrahedra, which have no smearing but converge more slowly with the k-mesh. The density, the spin and orbital moments and the elements' shares have a Gaussian smearing of 0.1 eV. The PAW data and the cutoff, of 561 eV, are the defaults of the DFT code.", "The remaining notes are on the crystal's structure and ground state.", "In its magnetic order, a distortion strains the crystal by up to 1.5%, which is averaged out in the structure that is given."]}, "run_times": {"this_property": ["r²SCAN single point (4 atoms, 576 k-points, spin-polarised): 11 s on 4 vCPUs (Intel Xeon).", "NumPy and SciPy, dipolar sum over the spin density: 2 s on 4 vCPUs (Intel Xeon).", "r²SCAN single point with force-theorem magnetic anisotropy, continued from the converged state (4 atoms, 576 k-points, 4,608-point k-mesh for the non-self-consistent bands, spin-polarised): 65 s on 4 vCPUs (Intel Xeon).", "Together these used 5.2 vCPU-minutes."]}}